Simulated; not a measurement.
{"formula": "TiVP2", "space_group": "P-3m1", "property": "magnetocrystalline anisotropy and orbital moments", "method": {"name": "r²SCAN with spin–orbit coupling, in the projected form, by second variation, summed by tetrahedra", "program": "dft", "known_error": "On 20 ferromagnetic metals in our tests, given their measured structures and orders, it had the measured easy direction for 16 and the anisotropy constant within a factor of two for 10, but another order can reverse its sign. r²SCAN has no unique form for spins that can tilt. On 60 random magnets with small cells, in the DFT code but with smearing, older PAW data and coarser k-meshes, the spin–orbit part in its multicollinear form, which we trust less, differed from the projected form's by a median of 21%, and had the other sign for 6. In the projected form, second variation came within 10% of self-consistent runs for 56 of the 58 of those that had both."}, "notes": ["The anisotropy is for 0 K, and includes the dipolar energy. We haven't tested the orbital moments against measurements.", "The remaining notes are on the crystal's structure and ground state.", "r²SCAN can give a metal moments that are too large, or that the real one lacks, and can choose the wrong order."], "caution": "The crystal's structure or ground state is in some doubt; see the notes after the results.", "values": {"anisotropy_constant_MJ_per_m3": 0.039, "anisotropy_energy_meV_per_magnetic_atom": 0.015, "easy_axis": "[−0.30 −0.59 1]", "hard_axis": "a", "direction_is_clear_of_the_k_point_error": true, "orbital_moments_μB": {"spins along [−0.30 −0.59 1]": {"V": -0.024}, "spins along [0.50 1 0.14]": {"V": -0.018}}}, "structure": {"cell": {"a": 3.41, "c": 6.005}, "sites": [["Ti", "1a", 0, 0, 0], ["V", "1b", 0, 0, 0.5], ["P", "2d", "1/3", "2/3", 0.2548]], "relaxed_in": "r²SCAN", "starting_structure": "a calculated one from the Alexandria database"}, "ground_state": {"method": "r²SCAN", "program": "dft", "energy_above_hull_meV_per_atom": 46, "magnetic_order": "antiferromagnetic"}, "notes_on_the_results": {"notes": ["In the calculated order, spins are opposed in 2/3 of the V–V pairs at 3.41 Å. The real crystal's pattern can be another.", "Spin–orbit coupling is added to the collinear state by second variation. In r²SCAN the spin moments within atomic spheres are V ±1.42 μB.", "The easiest direction is [−0.30 −0.59 1]. Spins along [0.50 1 0.14] cost 0.0147 meV per magnetic atom more, and along a, the hardest, 0.0278. The barrier between the first two is K = 0.0389 MJ/m³, to within about 0.0026 from the k-points and how they are summed. The order has less symmetry than the crystal, and this is for the domain whose spins are reversed by the shortest step along [110] and kept by that along a.", "In meV per magnetic atom, the energy along [0.50 1 0.14] less that along [−0.30 −0.59 1] is made of +0.0033 from spin–orbit coupling in second variation with smearing, +0.0001 from removing the smearing and +0.0112 from the dipolar fields between the atoms (without a sample's shape). Half the change in each element's spin–orbit energy is Ti +0.0062, V −0.0044, P +0.0013. That splits what two elements cause together equally between them, and would add up to the first part if second order were exact.", "Orbital moments are means over a site's atoms, projected on orthogonalised (Löwdin) atomic orbitals, in second variation, and positive where parallel to the atom's spin.", "The dipolar part is summed over the spin density of the run without spin–orbit coupling. It leaves out each atom's field on itself, taking an atom to be all the points that lie nearest to it. With touching spheres as the atoms, it would be +0.0094 meV per magnetic atom, in place of +0.0112.", "In its projected form, r²SCAN sees the spin density only along the direction that is being tested, so a tilt of the spins away from that direction has no exchange field.", "The finest k-mesh has 3,240 points. The directions' energies are summed on it by tetrahedra, which have no smearing but converge more slowly with the k-mesh. The density, the spin and orbital moments and the elements' shares have a Gaussian smearing of 0.1 eV. The PAW data and the cutoff, of 429 eV, are the defaults of the DFT code.", "The remaining notes are on the crystal's structure and ground state.", "In its magnetic order, a distortion strains the crystal by up to 0.2%, which is averaged out in the structure that is given."]}, "run_times": {"this_property": ["r²SCAN single point (8 atoms, 405 k-points, spin-polarised): 32 s on 4 vCPUs (Intel Xeon).", "NumPy and SciPy, dipolar sum over the spin density: 5 s on 4 vCPUs (Intel Xeon).", "r²SCAN single point with force-theorem magnetic anisotropy, continued from the converged state (8 atoms, 405 k-points, 3,240-point k-mesh for the non-self-consistent bands, spin-polarised): 5.6 min on 4 vCPUs (Intel Xeon).", "Together these used 25 vCPU-minutes."]}}